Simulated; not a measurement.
{"material": "amorphous Si₃₆C₂₆N₂₆H₁₂ at 2.905 g/cm³", "family": "covalent amorphous films", "design": {"base": "Si", "second": "C", "second_percent": 26, "third": "N", "third_percent": 26, "fourth": "H", "fourth_percent": 12, "packing": 105}, "nominal_atomic_percent": {"C": 26.0, "H": 12.0, "N": 26.0, "Si": 36.0}, "method": "One cell of this glass, which learned potentials quenched from the melt and DFT then relaxed. One cell's values scatter about the glass's. Springs hindered gas molecules from forming while it was hot, and where there is Si they also hinder any O from bonding to C or H. The density is an input. So fast a quench leaves far more dangling bonds than a real film has, and the composition may really crystallise or unmix. VASP then calculated the cells in r²SCAN+rVV10 at one k-point, without spin. A cell counts as relaxed if no force is over 0.15 eV/Å. A learned potential proposes how the ions follow a strain or a field, and directions in which it slides are pinned. That can leave one cell's modulus a fifth too high. The moduli are Voigt's averages, an upper bound. Neighbours are counted within 0.4 Å of the sum of their covalent radii but not across four-membered rings, and their means are over the atoms other than hydrogen. The mean bond length averages each kind of bond's median, and leaves out bonds to hydrogen. The formation energy is from the elements' crystals and molecules, whose runs had their own cutoff and k-meshes, with no correction. The electrons' responses are plain r²SCAN's. The spectrum is of independent electrons on a finer mesh, with the empty bands raised by HSE06's shift. The index is at 633 nm, from ε∞ in a finite field, with that spectrum's dispersion. A defect's absorption can pull a cell's index below √ε∞.", "check_against_measurements": {"summary": "Against measurements on deposited films, at their measured densities, this method's mean error, and its root-mean-square error in a change, were: Young's modulus 15% high and 31% (9 cases, and 4 with no value); index 31% high and 76% (10 cases, and 7 with no value); dielectric constant κ 4% low and 23% (13 cases, and 1 with no value). Over amorphous materials of all sorts, they were 1% high and 2% for 50 bond lengths, and 1% high and 13% for 53 coordination numbers. The index did no better than predicting no change. No formation energy or thermal conductivity was compared.", "properties": {"Young's modulus": {"bar": "missed, with an error in a change of 31%, against a bar of 22% and 143% for predicting no change", "least_change_taken_as_resolved": "37%"}, "dielectric constant κ": {"bar": "missed, with an error in a change of 23%, against a bar of 15% and 40% for predicting no change", "least_change_taken_as_resolved": "27%"}, "mean bond length": {"bar": "missed, with an error in a change of 2.7% among films, against a bar of 2% and 22% for predicting no change", "least_change_taken_as_resolved": "4%"}, "mean coordination number": {"bar": "missed, with an error in a change of 13% (15% among films), against a bar of 10% and 69% for predicting no change", "least_change_taken_as_resolved": "17%"}}, "failed": {"refractive index": "an error in a change of 76%, against a bar of 3.5% and 18% for predicting no change"}}, "atoms_in_the_cell": {"C": 27, "H": 13, "N": 27, "Si": 38}, "density_g_per_cm3": 2.905, "youngs_modulus_gpa": 273.556, "mean_coordination": 3.652, "mean_bond_length_angstrom": 1.776, "formation_energy_ev_per_atom": -0.413, "pressure_gpa": 3.563, "bulk_modulus_gpa": 177.41, "shear_modulus_gpa": 110.038, "failures": [], "structure_from_the_learned_potential": {"cubic_cell_side_angstrom": 10.063, "positions_angstrom": {"C": [[6.47, 6.579, 2.389], [2.301, 0.996, 9.807], [1.449, 2.068, 0.319], [2.764, 3.791, 9.37], [3.511, 6.13, 1.993], [7.368, 5.423, 2.473], [0.805, 0.221, 2.236], [1.262, 7.899, 3.707], [9.743, 2.883, 4.689], [0.274, 9.5, 8.04], [8.167, 7.844, 5.974], [2.807, 9.168, 7.706], [1.747, 3.387, 0.331], [9.343, 3.057, 1.748], [9.918, 0.123, 5.166], [7.867, 4.671, 3.604], [4.553, 3.787, 2.282], [5.648, 5.064, 9.99], [3.684, 4.786, 2.601], [1.72, 1.993, 6.839], [4.003, 2.806, 9.411], [2.793, 6.063, 5.078], [3.665, 1.405, 9.591], [8.566, 8.321, 3.337], [9.973, 7.569, 2.938], [4.756, 0.454, 9.387], [7.7, 7.946, 4.519]], "H": [[0.552, 2.526, 4.108], [2.654, 6.208, 1.311], [9.71, 6.543, 3.2], [4.606, 6.455, 7.497], [0.443, 4.522, 8.398], [3.115, 4.819, 9.497], [6.705, 5.226, 9.805], [5.157, 5.11, 9.016], [1.532, 4.761, 6.836], [5.72, 0.967, 9.359], [2.631, 8.792, 6.687], [1.481, 6.842, 8.172], [7.767, 5.089, 1.519]], "N": [[8.935, 6.501, 8.278], [5.649, 5.844, 5.18], [4.511, 8.184, 3.967], [6.353, 9.459, 1.529], [5.476, 8.629, 7.165], [3.186, 2.931, 4.498], [4.467, 1.314, 6.583], [8.522, 7.893, 0.51], [7.797, 4.608, 6.538], [8.954, 1.878, 7.425], [3.971, 4.139, 6.967], [8.275, 3.879, 9.242], [6.424, 2.501, 7.522], [5.079, 1.07, 3.237], [3.559, 9.39, 1.769], [4.863, 7.702, 9.968], [6.0, 3.002, 4.875], [1.42, 8.157, 0.341], [9.999, 5.811, 5.557], [6.558, 2.317, 1.003], [7.834, 1.204, 3.179], [0.053, 5.682, 0.652], [7.074, 0.331, 5.64], [1.03, 4.73, 3.192], [2.756, 0.209, 4.497], [7.671, 9.379, 8.353], [8.854, 1.123, 0.054]], "Si": [[9.476, 5.159, 9.214], [7.493, 8.181, 1.84], [8.164, 2.665, 0.408], [7.933, 3.274, 7.663], [4.426, 9.857, 7.665], [9.951, 8.762, 6.349], [7.924, 7.748, 8.978], [6.475, 0.99, 2.178], [3.067, 7.193, 3.544], [4.861, 9.233, 0.649], [8.273, 10.016, 4.302], [0.626, 4.295, 1.533], [5.089, 6.411, 1.06], [6.159, 1.694, 5.982], [4.223, 5.638, 6.136], [0.036, 7.381, 1.073], [4.036, 9.77, 3.41], [4.71, 2.687, 3.692], [10.03, 1.761, 6.085], [9.768, 4.674, 4.334], [8.93, 0.472, 8.56], [8.665, 6.158, 6.6], [5.28, 3.436, 0.681], [5.985, 7.231, 4.106], [1.157, 9.763, 3.886], [2.957, 1.58, 5.531], [5.662, 7.434, 8.444], [2.288, 3.728, 7.507], [1.506, 8.22, 8.689], [7.074, 9.096, 6.767], [1.732, 0.566, 8.031], [2.564, 4.498, 3.995], [8.498, 2.807, 3.313], [1.168, 7.031, 5.373], [4.791, 2.861, 7.711], [0.047, 1.444, 1.269], [6.788, 4.541, 5.11], [1.994, 9.64, 1.095]]}}, "structure_relaxed_by_dft": {"cubic_cell_side_angstrom": 10.063, "positions_angstrom": {"C": [[6.458, 6.608, 2.371], [2.282, 1.003, 9.776], [1.448, 2.075, 0.312], [2.777, 3.801, 9.387], [3.491, 6.148, 1.968], [7.29, 5.346, 2.436], [0.854, 0.252, 2.248], [1.244, 7.892, 3.716], [9.754, 2.89, 4.696], [0.248, 9.484, 8.039], [8.158, 7.855, 5.98], [2.796, 9.154, 7.69], [1.748, 3.391, 0.329], [9.352, 3.049, 1.764], [9.904, 0.119, 5.171], [7.884, 4.645, 3.601], [4.632, 3.853, 2.319], [5.697, 5.091, 9.985], [3.702, 4.808, 2.617], [1.701, 1.986, 6.832], [4.011, 2.833, 9.469], [2.798, 6.076, 5.082], [3.663, 1.43, 9.56], [8.657, 8.377, 3.266], [9.968, 7.562, 2.92], [4.75, 0.459, 9.362], [7.669, 8.053, 4.513]], "H": [[0.559, 2.511, 4.123], [2.628, 6.21, 1.286], [9.678, 6.531, 3.159], [4.635, 6.399, 7.57], [0.45, 4.54, 8.348], [3.109, 4.843, 9.5], [6.758, 5.257, 9.828], [5.214, 5.128, 9.0], [1.522, 4.738, 6.806], [5.725, 0.952, 9.341], [2.609, 8.778, 6.672], [1.487, 6.815, 8.155], [7.73, 5.052, 1.486]], "N": [[8.943, 6.502, 8.272], [5.662, 5.838, 5.174], [4.511, 8.199, 3.958], [6.35, 9.466, 1.534], [5.466, 8.616, 7.147], [3.187, 2.939, 4.508], [4.447, 1.319, 6.601], [8.495, 7.848, 0.505], [7.798, 4.595, 6.541], [8.944, 1.861, 7.436], [3.963, 4.13, 6.981], [8.291, 3.874, 9.251], [6.414, 2.513, 7.562], [5.057, 1.093, 3.208], [3.567, 9.387, 1.751], [4.889, 7.711, 9.954], [5.979, 2.999, 4.913], [1.401, 8.177, 0.324], [9.995, 5.809, 5.564], [6.574, 2.308, 1.005], [7.825, 1.184, 3.199], [0.075, 5.673, 0.641], [7.077, 0.372, 5.702], [1.04, 4.74, 3.195], [2.745, 0.213, 4.495], [7.655, 9.356, 8.375], [8.866, 1.128, 0.06]], "Si": [[9.493, 5.15, 9.209], [7.487, 8.168, 1.862], [8.178, 2.671, 0.432], [7.936, 3.267, 7.676], [4.417, 9.843, 7.652], [9.931, 8.764, 6.343], [7.917, 7.732, 8.976], [6.482, 0.993, 2.182], [3.065, 7.209, 3.522], [4.875, 9.243, 0.637], [8.25, 9.921, 4.281], [0.63, 4.286, 1.538], [5.098, 6.417, 1.08], [6.146, 1.7, 6.023], [4.233, 5.586, 6.092], [0.034, 7.367, 1.06], [4.03, 9.783, 3.399], [4.725, 2.709, 3.709], [10.01, 1.75, 6.081], [9.741, 4.684, 4.314], [8.911, 0.461, 8.576], [8.653, 6.16, 6.592], [5.339, 3.485, 0.715], [6.004, 7.251, 4.082], [1.134, 9.759, 3.895], [2.939, 1.578, 5.53], [5.627, 7.413, 8.414], [2.27, 3.713, 7.516], [1.492, 8.203, 8.672], [7.067, 9.106, 6.768], [1.712, 0.554, 8.017], [2.567, 4.498, 3.987], [8.494, 2.783, 3.333], [1.164, 7.009, 5.372], [4.79, 2.866, 7.765], [0.054, 1.442, 1.281], [6.803, 4.523, 5.091], [2.002, 9.653, 1.082]]}}, "run_times": ["melt and quenches on learned NEPs in LAMMPS, and an anneal on PET-MAD-S 1.6, 6 runs (105 to 111 atoms): 3,077 to 5,247 s each on 4 vCPUs (AMD EPYC, Intel Xeon).", "r²SCAN+rVV10 relaxation in VASP, 6 runs (105 to 111 atoms): 258 to 2,140 s each on 16 vCPUs (AMD EPYC, Intel Xeon).", "r²SCAN response to a field in VASP, with no result, 2 runs: 71 to 163 s each on 16 vCPUs (AMD EPYC).", "r²SCAN+rVV10 elastic constants in VASP, 6 runs (105 to 111 atoms): 693 to 1,879 s each on 16 vCPUs (AMD EPYC).", "HSE06 levels in VASP, 4 runs (109 to 111 atoms): 90 to 592 s each on 16 vCPUs (AMD EPYC, Intel Xeon).", "r²SCAN optical spectrum in VASP, 4 runs (109 to 111 atoms): 359 to 468 s each on 16 vCPUs (AMD EPYC, Intel Xeon).", "r²SCAN response to a field in VASP, 2 runs (109 to 111 atoms): 831 to 1,245 s each on 16 vCPUs (AMD EPYC).", "r²SCAN+rVV10 force constants in VASP, 2 runs (109 to 111 atoms): 754 to 995 s each on 16 vCPUs (AMD EPYC)."]}